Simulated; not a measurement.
{"film": "Ti5Si3", "face": "Ti₅Si₃(0001)", "precursor": "Ti(CH3CH(CH3)O)4", "co_reactants": ["SiH3Cl"], "about": "A calculated cycle of thermal atomic layer deposition (ALD), in growth on one face of the film itself, so it says nothing of nucleation on another material. Its values are calculated, and use a measurement only where they say so. The precursor and the process may never have been tried, and volatility wasn't calculated. * marks an adsorbed species, (g) a gas and (s) a solid. Formulas show which atoms are joined, and no multiple bonds.", "caveat": "In rev-vdW-DF2's tests of this slab with Cl, CO and an adatom, a finer k-mesh than the energies' moved an energy of adsorption by up to 0.005 eV (0.2%), and more held layers by 0.08 eV (3.8%), where the percentages are of those energies' mean size. The moments lie in the slab's held underside, and the calculated crystal has none. They vary by a few μB a cell with the method and the k-mesh, at little cost in energy. r²SCAN+rVV10 would make the clean slab a stronger magnet, and 10 meV an atom lower than without spin, but that state isn't used.", "series": ["Thermal ALD on Ti₅Si₃(0001) with SiH3Cl, in which the metal's precursor changes", "Thermal ALD on Ti₅Si₃(0001) from Ti(CH3CH(CH3)O)4, in which the co-reactant changes", "Thermal ALD from Ti(CH3CH(CH3)O)4 and SiH3Cl, in which the film or its face changes"], "conditions": "Ti(CH3CH(CH3)O)4 at 10 Pa for 2 s, then SiH3Cl at 100 Pa for 10 s, each followed by 5 s in vacuum.", "method": {"slab": "The slab was cut from the crystal at rev-vdW-DF2's lattice (a = 7.444, c = 5.105 Å), and is 7.7 Å thick, with its lowest 53% of atoms held and Si and Ti outermost. In rev-vdW-DF2 it had the lowest surface energy of 13 endings of 3 low-index faces that aren't polar, each in its smallest cell, at chemical potentials midway between those of the film's equilibria with its two neighbouring solids. It's a magnet in rev-vdW-DF2, with up to 0.3 μB on an atom, and the learned potentials that proposed its structures take no spin.", "dft": "Plane-wave PAW DFT in our DFT code. Each adsorbed fragment and each step was calculated alone on a slab about 11 to 14 Å wide. Learned potentials proposed poses and paths, and rev-vdW-DF2 gave the structures and the adsorbates' harmonic vibrations. r²SCAN+rVV10, optB88-vdW and RPBE are single points on those. optB88-vdW is close kin to rev-vdW-DF2, so their agreement shows little. RPBE has no dispersion, and can leave a molecule unbound on those structures, which acts as a false barrier to its landing, so its kinetics means little for bulky precursors. r²SCAN+rVV10 would make this slab a magnet, so for states with a moment it ran without spin, and rev-vdW-DF2's change with spin was added. ", "network": "The steps were listed by rule: the loss of each ligand, the scissions of small fragments, chosen transfers of H and of ligands, and the ways to volatile products. A step outside that list may be faster. A metal complex or silane that any of our cycles doses is taken only in the pose in which it lands, even where a step makes it on the face. Some have a form that is lower by 0.2 to about 2 eV, so such a step can be far too slow. A larger ligand breaks down only by the one or two routes that a rough search with the learned potential PET-MAD found easiest, and takes H in one order. That choice matters: for one Ru precursor, adding other cycles' carbon fragments cut the growth 7 to 600 times, and the precursor's own deposition thousands of times.", "rates": "Harmonic transition-state theory, on the adsorbates' own modes less a saddle's lowest, with those under 50 cm⁻¹ raised to that, and ideal gases with their full entropy. There's no tunnelling, and equivalent paths count once. Diffusion and a molecule's landing in its adsorbed state are assumed to have no barrier. An atom joins or leaves a solid, with no barrier, as a bare adatom. On a flat face a lone one usually lies well above the solid, so the last ligand may leave more easily at a real step or island. A metal atom can also do so with one of the face's O, as at a kink, and in a further run with one halogen. Either can give etching, which may or may not be real. Where DFT's layers of a compound film's own elements, or of Al or Zn, gather into islands, atoms also pass straight between those and the solids, which can speed etching as well as growth, though a step's values are a lone adatom's. Other atoms first have to leave theirs.", "simulation": "Our own mean-field rate equations, with 15 sites a nm² and nothing fitted to measurements, ran from the clean face for up to 100 cycles. Residues can go on building up for thousands, so even a growth that isn't marked as still changing may later fall, or stop. By-products never return, one with a metal, Si or B but no C or H leaves no faster than its vapour pressure in that functional allows (where it isn't also a reactant, and the calculated solids and 100 Pa of O2 can make it up; RPBE's is often many powers of ten above the others', and can give false etching), and the face keeps its structure. In a cycle, residues stay on top and block the face, and a solid that their chemical potentials favour is only noted. The precursor was also run by itself, on the steps that all its cycles on this face share, and once more with its metal's carbides, nitrides, oxides and phosphides free to grow and one atomic layer of the film within reach. Any carbon of its own can also become graphite, with no barrier, in a third such run, and in no other. In those three its own O, and its N except on a nitride, are crowded as its other fragments are. No other solid has a surface of its own, so the model can miss the growth of an oxide that ends a real window. The cycles ended sooner only where they repeated exactly, or were very slow to integrate. Any others are marked as still changing if their deposit varied by over 5% plus 0.005 atoms a nm² in the last 30, unless they swing. A swing's mean can depend on the time steps. The metal and each calculated compound of the film's two elements can grow, with no barrier to nucleation or to mixing, though a bare metal atom reaches a compound only through its pure solid, and one atomic layer of the earlier film can react in each cycle, or in the whole of a reactant's run by itself. Many windows rest on that depth. Si or B that nothing takes up stays adsorbed, so its dose limits itself by assumption. Bare foreign adatoms that are under 1e-20 a site name no solid, unless the face also holds islands of them, or bare carbon chains.", "crowding": "A fragment's binding weakens as in DFT's layers of it, or of one with the same two or more atoms other than H, and steeply beyond the densest, which a small cell can make too sharp for a large ligand. Any other, and NH3, is raised by the layer's spreading pressure times its van der Waals footprint, and if it's volatile by at most its binding. Any attraction in DFT's layers is left out, unless single atoms gather into islands. A gas with a calculated vapour pressure counts as volatile above 1e-4 Pa, a sharp switch that can itself start or stop the growth. Only this cycle's own layers lend their curves, so another cycle on this face may crowd the same fragment differently. A molecule that may lie on top of the layer takes almost no room, so one that evaporates slowly can pile up past a layer. A metal complex's saddle is raised as its reactants are, and any other by the mean of its two sides. There are no hydrogen bonds between unlike species, so NH3 and H2O are hindered too much. In 5678 of our rev-vdW-DF2 calculations of a fragment or a saddle in a layer of another, made after this rule was chosen, the mean rise was 0.52 eV, and 0.80 eV by this rule, whose mean error was 0.50 eV (77% of the rises' mean size). 40% of those layers were of O, CO, Cl or F, and 75% on pure metals. A full layer can jam, since a step's products need their whole size in it, which can give a false lack of growth. Growth can be very sensitive to those sizes: making one residue 7% smaller cut one cycle's a hundredfold, and giving fragments that differ only in H their own sizes, in place of one, moved some onsets by over 200 K, in several functionals alike. The model also assumes that H crowds only H, that bare metal atoms crowd only each other, that a co-reactant's own O, N, halogen, Si, B, Al or Zn species crowd only each other (but for O beside a halide or oxide precursor), and that all the rest crowd each other. In DFT's layers those groups do crowd each other. The assumption stands in for a real layer's defects and for reactions on top of it, so the groups' amounts can add up to more than a real face holds. One further run has a single group. Where a layer was calculated in two cells, and its lone fragment binds more strongly in the wider one than in the narrower, that gain is left out, as is any smaller repulsion."}, "checks_against_measurements": ["This model missed our pass mark against published processes (70% of each outcome right, and temperatures within 50 K, better than guessing their median and 75% in order). So did an earlier version, whose cases guided its changes. It ran at its own doses, on flat faces, and is fitted to no case, but wasn't built blind to any. Growth counted, self-limited or not, at any temperature that the paper tried, unless one foreign solid stayed favoured. The figures are rev-vdW-DF2's. Its new cases are too few for a pass. Of 6 processes that grew the metal, it grew it in 3, but all of those are just old cases with one more dose. In 6 that grew an oxide or a nitride, it grew no metal, but nothing else either. For 7 precursors, its temperatures of decomposition were a mean 219 K from the published ones (42% of the absolute temperature; +162 K with its sign), or 120 K (23%; +40 K) if their carbon can become graphite, against 85 K for guessing their median. Many of the published ones are only upper bounds, and one is disputed. On the old cases, which are no test of the changes, it grew the metal in 19 of the 24 that did (RPBE in 4, and rev-vdW-DF2 in 2 if every adsorbate crowds every other), and wrongly in 3 of the 11 that didn't. It was off by 78 K (16%; +58 K) in 18 lowest reported temperatures of growth, against 47 K for guessing, and by 267 K (50%; +255 K) in 8 of decomposition, or 126 K (24%; +37 K) with graphite, against 86 K. Temperatures outside 50 to 650 °C count as those ends, and without graphite 9 of the 15 precursors didn't decompose below 650 °C. Most of the processes that grew the metal burn the ligands of Ru, Rh or Ir, and none confirms the model's growth from a chloride, or of a silicide or an aluminide.", "The model also missed our pass mark on published processes for Co, Cu, Ni, Pt, W and four nitrides, with no silicide or aluminide among them. They were listed beforehand, but the model was then changed after runs on closely related cycles, and a few weren't calculated. In rev-vdW-DF2 it grew the metal in 13 of 15 that did (7 if every adsorbate crowds every other, and 4 in RPBE), though two of those were only a Cu precursor's own decomposition. The count stayed at 13 until more of nitrogen's steps were added, which made it 14, but that came after these results had been seen, so the gain is no test. It grew the metal in just 2 of 12 more that had been set aside as poorer tests. It grew a conducting nitride in 2 of 10 that did, and only from 450 °C. Of 28 that gave an oxide, another nitride or nothing, it wrongly grew the conductor in 11 (4 with that crowding), and nothing in 14. With O₂ or O₃ as the only co-reactant, all 12 processes of Co, Cu, Ni and W really gave oxides, but it gave the metal in 7. It was off by a mean 122 K (23% of the absolute temperature; +89 K with its sign) in 11 lowest reported temperatures of growth, most of all on the nitrides, against 79 K for guessing their median. In 11 temperatures of decomposition, many only bounds and none on Cu or Ni, it was off by 264 K (51%; +264 K), or 135 K (26%; +84 K) with graphite, against 66 K. Those figures count as 650 °C the 2 that didn't grow below that, and the 7 that didn't decompose (1 with graphite).", "Against the tabulated enthalpies of 26 whole reactions of 12 precursors (halides, carbonyls and RuO₄), for each molecule of precursor, the mean absolute error was 1.57 eV (47% of the mean size) in rev-vdW-DF2, 1.59 (47%) in r²SCAN+rVV10, 1.94 (57%) in optB88-vdW and 1.76 (52%) in RPBE. Every one was too far uphill in every method, so the methods' spread doesn't show this error. VASP repeated three of them in all but RPBE, and was a further 0.05 to 0.36 eV uphill (2% to 13% of the error). In rev-vdW-DF2, 93 differences between them of over 0.3 eV (5.1 on average) were 15% off, and 95% had the right sign. So rev-vdW-DF2 missed our pass mark (0.5 eV and 15%). For 3 that burn two precursors' ligands, the mean absolute error was 5.53 eV (8.9% of the mean size) in rev-vdW-DF2, 4.46 (7.1%) in r²SCAN+rVV10, 5.67 (9.1%) in optB88-vdW and 4.88 (7.8%) in RPBE. So rev-vdW-DF2 missed our pass mark (the same).", "Against 15 barriers of small molecules on Ru, Rh, Ir and NiAl, derived from measurements (three are those of functionals that match molecular beams, one of them RPBE), the mean absolute error was 0.41 eV (46% of the mean size) in rev-vdW-DF2, 0.50 (55%) in r²SCAN+rVV10, 0.35 (39%) in optB88-vdW and 0.16 (18%) in RPBE. On average rev-vdW-DF2 put the 7 from the gas 0.56 eV (77%) too low, the 5 splittings on the surface 0.29 eV (31%) too low and the 3 recombinations 0.28 eV (22%) too high. In rev-vdW-DF2, 29 differences between them of over 0.2 eV (0.87 on average) were 58% off, and 86% had the right sign. So rev-vdW-DF2 missed our pass mark (0.2 eV and 25%, with differences under 50% off and 85% right in sign). RPBE met it. Trends between faces are barely tested. No measured case had a halogen, a precursor or a large ligand, or was on Mo or a silicide.", "Against 9 binding energies of H, O and small molecules on Ru, Rh and Ir, derived from measurements, the mean absolute error was 0.33 eV (29% of the mean size) in rev-vdW-DF2, 0.49 (43%) in r²SCAN+rVV10, 0.33 (29%) in optB88-vdW and 0.29 (25%) in RPBE. In rev-vdW-DF2, all of them were too strong. RPBE's error is mostly that of NH₃ and two alkanes, which it binds too weakly or not at all. In rev-vdW-DF2, 7 differences between them of over 0.2 eV (0.61 on average) were 25% off, and 100% had the right sign. So rev-vdW-DF2 missed our pass mark (0.2 eV and 25%, with differences under 50% off and 85% right in sign). Trends between faces are barely tested. No measured case had a halogen, a precursor or a large ligand, or was on Mo or a compound."], "this_network": {"fragments": 85, "steps": {"with a saddle": 117, "with no saddle on their lowest proposed path": 10, "with an estimated top": 2, "dropped, since a fragment of theirs falls apart by itself": 1}, "layers": 17}, "how_steps_are_given": "Each functional's list is the reaction energy and the barrier (electronic, in eV), and log10 of the rate constant per second at 200, 300 and 400 °C. All are for the bare face, and count from reactants that lie apart, so crowding changes them. A rate is the constant times each reactant's coverage, and a landing's is for one site at its dose's pressure. The bonds and the prefactor are rev-vdW-DF2's, and the prefactor goes with the electronic barrier at 300 °C. The lists of fastest steps rank only scissions, chosen transfers and desorption, and not additions or most other reverse steps, which may be faster.", "cycle": {"simulation": "rev-vdW-DF2's at 400 °C", "outcome": "no growth of Ti5Si3, with solid SiC favoured", "route": "A closed route for one unit of film, which doesn't run at any useful rate. It's pieced together from the commonest steps in any of that simulation's cycles, with a preference for taking up a co-reactant and for ordinary by-products.", "net": {"reaction": "5 Ti(CH3CH(CH3)O)4(g) + 6 SiH3Cl(g) → Ti5Si3(s) + 20 CH3C(CH3)O(g) + 3 SiH2Cl2(g) + 16 H2(g)", "electronic energy, and free energy at 200, 300 and 400 °C with each gas at 1 bar, in eV": {"rev-vdW-DF2": [29.09, 5.37, 1.19, -2.99], "r²SCAN+rVV10": [31.81, 8.09, 3.91, -0.27], "optB88-vdW": [30.73, 7.0, 2.83, -1.35], "RPBE": [23.56, -0.16, -4.33, -8.52]}, "agreement": "The functionals disagree on the sign at 300 °C, where they differ by up to 8.24 eV, or 269% of its mean size.", "by_other_methods": {"about": "Enthalpy at 298 K, partly from measurement. The gases and the solid's free atoms are in each method, in Gaussians, with rev-vdW-DF2's vibrations. The atoms condense by their elements' measured enthalpies of sublimation (CRC Handbook, 2000), and a compound forms from its elements in rev-vdW-DF2. It has no spin–orbit coupling, whose lowering of a heavy atom would put deposition further downhill. No rate or simulation uses it. Against the tabulated enthalpies of 12 reductions of gaseous halides and oxides by H₂, the mean absolute error was 0.46 eV (20% of the mean size) in ωB97M-V, 0.55 (23%) in ωB97M(2) and 0.35 (15%) in CCSD(T). So ωB97M-V missed our pass mark (0.5 eV and 15%). On the 26 reactions by which the slabs' methods were checked, the mean absolute error was 0.72 eV (21% of the mean size) in ωB97M-V, 0.85 (25%) in ωB97M(2) and 0.32 (9.4%) in CCSD(T). On the 3 that burn ligands, the mean absolute error was 1.68 eV (2.7% of the mean size) in ωB97M-V, 1.68 (2.7%) in ωB97M(2) and 0.32 (2.1%) in CCSD(T) (on the 1 that gave a value). No scored case had Rh or Ir.", "enthalpy_at_25_°C_eV": {"ωB97M-V": 23.13, "ωB97M(2)": 25.2}}}, "doses": [{"dose": "Ti(CH3CH(CH3)O)4", "sum": "5 Ti(CH3CH(CH3)O)4(g) + 3 Si* → Ti5Si3(s) + 20 CH3C(CH3)O(g) + 20 H*", "steps": [{"step": "Ti(CH3CH(CH3)O)4(g) → Ti(CH3CH(CH3)O)4*", "times": "5", "rev-vdW-DF2": [-3.74, 0.0, 3.7, 3.6, 3.6], "r²SCAN+rVV10": [-4.08, 0.0, 3.7, 3.6, 3.6], "optB88-vdW": [-3.95, 0.0, 3.7, 3.6, 3.6], "RPBE": [-0.95, 0.0, 3.3, 1.8, 0.7]}, {"step": "Ti(CH3CH(CH3)O)4* → Ti(CH3CH(CH3)O)3(CH3C(CH3)O)* + H*", "times": "5", "rev-vdW-DF2": [-0.53, 0.57, 8.6, 9.4, 9.9], "r²SCAN+rVV10": [-0.54, 0.69, 7.4, 8.3, 9.0], "optB88-vdW": [-0.51, 0.63, 8.0, 8.9, 9.5], "RPBE": [0.04, 1.09, 3.1, 4.8, 6.0], "bonds_at_the_saddle": "C–H 1.55 Å", "log10_prefactor": 14.4}, {"step": "Ti(CH3CH(CH3)O)3(CH3C(CH3)O)* → Ti(CH3CH(CH3)O)3* + CH3C(CH3)O*", "times": "5", "rev-vdW-DF2": [-1.63, 0.25, 11.4, 11.8, 12.1], "r²SCAN+rVV10": [-1.64, 0.32, 10.7, 11.2, 11.6], "optB88-vdW": [-1.49, 0.3, 10.9, 11.4, 11.8], "RPBE": [-1.7, 0.09, 13.0, 13.1, 13.1], "bonds_at_the_saddle": "Ti–O 2.27 Å", "log10_prefactor": 14.1}, {"step": "Ti(CH3CH(CH3)O)3* → Ti(CH3CH(CH3)O)2* + CH3CH(CH3)O*", "times": "5", "rev-vdW-DF2": [-0.69, 0.58, 7.4, 8.4, 9.1], "r²SCAN+rVV10": [-0.7, 0.66, 6.6, 7.7, 8.5], "optB88-vdW": [-0.58, 0.62, 6.9, 8.0, 8.8], "RPBE": [-0.55, 0.53, 7.9, 8.9, 9.5], "bonds_at_the_saddle": "Ti–O 3.73 Å", "log10_prefactor": 13.5}, {"step": "Ti(CH3CH(CH3)O)2* → Ti(CH3CH(CH3)O)(CH3C(CH3)O)* + H*", "times": "5", "rev-vdW-DF2": [-1.14, 0.33, 10.8, 11.1, 11.4], "r²SCAN+rVV10": [-1.26, 0.35, 10.5, 10.9, 11.2], "optB88-vdW": [-1.04, 0.39, 10.1, 10.5, 10.9], "RPBE": [-0.55, 0.63, 7.5, 8.4, 9.1], "bonds_at_the_saddle": "C–H 1.50 Å", "log10_prefactor": 14.0}, {"step": "Ti(CH3CH(CH3)O)(CH3C(CH3)O)* → Ti(CH3CH(CH3)O)* + CH3C(CH3)O*", "times": "5", "rev-vdW-DF2": [0.14, 0.5, 7.3, 8.2, 8.8], "r²SCAN+rVV10": [0.21, 0.54, 6.8, 7.8, 8.5], "optB88-vdW": [0.12, 0.52, 7.0, 8.0, 8.6], "RPBE": [-0.05, 0.52, 7.0, 8.0, 8.7], "bonds_at_the_saddle": "Ti–O 2.85 Å", "log10_prefactor": 12.6}, {"step": "Ti(CH3CH(CH3)O)* → Ti(CH3C(CH3)O)* + H*", "times": "10", "rev-vdW-DF2": [-1.04, 0.34, 10.6, 11.0, 11.3], "r²SCAN+rVV10": [-1.07, 0.41, 9.9, 10.4, 10.7], "optB88-vdW": [-0.94, 0.4, 10.0, 10.5, 10.8], "RPBE": [-0.48, 0.6, 7.8, 8.7, 9.3], "bonds_at_the_saddle": "C–H 1.50 Å", "log10_prefactor": 14.0}, {"step": "Ti(CH3C(CH3)O)* → Ti* + CH3C(CH3)O*", "times": "10", "rev-vdW-DF2": [0.06, 0.53, 6.7, 7.7, 8.4], "r²SCAN+rVV10": [0.1, 0.59, 6.0, 7.1, 7.9], "optB88-vdW": [0.02, 0.56, 6.3, 7.4, 8.1], "RPBE": [-0.08, 0.63, 5.6, 6.8, 7.6], "bonds_at_the_saddle": "Ti–O 3.75 Å", "log10_prefactor": 12.3}, {"step": "Ti* + CH3CH(CH3)O* → Ti(CH3CH(CH3)O)*", "times": "5", "rev-vdW-DF2": [0.49, 1.18, 0.1, 2.2, 3.7], "r²SCAN+rVV10": [0.48, 1.2, -0.2, 2.0, 3.5], "optB88-vdW": [0.47, 1.16, 0.2, 2.4, 3.9], "RPBE": [0.13, 0.94, 2.6, 4.3, 5.5], "bonds_at_the_saddle": "Ti–O 3.36 Å", "log10_prefactor": 12.6}, {"step": "CH3C(CH3)O* → CH3C(CH3)O(g)", "times": "20", "rev-vdW-DF2": [2.72, 2.72, -10.3, -5.3, -1.9], "r²SCAN+rVV10": [2.88, 2.88, -12.0, -6.7, -3.1], "optB88-vdW": [2.76, 2.76, -10.6, -5.6, -2.1], "RPBE": [1.5, 1.5, 2.8, 5.4, 7.3], "log10_prefactor": 18.6}, {"step": "Ti* → Ti(s)", "times": "5", "reaction_energy_eV": {"rev-vdW-DF2": 0.0, "r²SCAN+rVV10": -0.03, "optB88-vdW": -0.03, "RPBE": 0.03}}, {"step": "5/4 Ti(s) + Si* → 1/4 Ti5Si4(s)", "times": "4", "reaction_energy_eV": {"rev-vdW-DF2": -1.54, "r²SCAN+rVV10": -1.71, "optB88-vdW": -1.47, "RPBE": -1.63}}, {"step": "Ti5Si4(s) → Ti5Si3(s) + Si*", "reaction_energy_eV": {"rev-vdW-DF2": 0.73, "r²SCAN+rVV10": 0.78, "optB88-vdW": 0.71, "RPBE": 0.79}}]}, {"dose": "SiH3Cl", "sum": "6 SiH3Cl(g) + 20 H* → 3 SiH2Cl2(g) + 16 H2(g) + 3 Si*", "steps": [{"step": "SiH3Cl(g) → SiH3Cl*", "times": "6", "rev-vdW-DF2": [-2.65, 0.0, 5.0, 5.0, 4.9], "r²SCAN+rVV10": [-2.79, 0.0, 5.0, 5.0, 4.9], "optB88-vdW": [-2.54, 0.0, 5.0, 5.0, 4.9], "RPBE": [-1.71, 0.0, 5.0, 5.0, 4.9]}, {"step": "SiH3Cl* → SiH2Cl* + H*, with no saddle by assumption", "times": "6", "note": "Many starts of SiH3Cl* fell apart as they relaxed on the learned potential PET-MAD, so the simulation lets it split and rejoin with no saddle, beside any path that has one. DFT didn't test that.", "reaction_energy_eV": {"rev-vdW-DF2": -1.08, "r²SCAN+rVV10": -1.15, "optB88-vdW": -1.05, "RPBE": -0.99}}, {"step": "SiH2Cl* → SiHCl* + H*", "times": "3", "rev-vdW-DF2": [-0.84, 0.37, 9.3, 9.9, 10.4], "r²SCAN+rVV10": [-0.84, 0.53, 7.6, 8.6, 9.2], "optB88-vdW": [-0.83, 0.37, 9.3, 10.0, 10.4], "RPBE": [-0.76, 0.51, 7.8, 8.7, 9.4], "bonds_at_the_saddle": "Si–H 2.04 Å", "log10_prefactor": 13.2}, {"step": "SiHCl* → SiCl* + H*", "times": "3", "rev-vdW-DF2": [-0.52, 0.72, 5.5, 6.8, 7.7], "r²SCAN+rVV10": [-0.53, 0.81, 4.5, 6.0, 7.0], "optB88-vdW": [-0.5, 0.77, 5.0, 6.4, 7.3], "RPBE": [-0.45, 0.79, 4.7, 6.2, 7.2], "bonds_at_the_saddle": "Si–H 2.17 Å", "log10_prefactor": 13.1}, {"step": "SiCl* → Cl* + Si*", "times": "3", "rev-vdW-DF2": [-1.47, 0.06, 11.9, 12.0, 12.0], "r²SCAN+rVV10": [-1.6, 0.08, 11.6, 11.8, 11.9], "optB88-vdW": [-1.46, 0.03, 12.1, 12.2, 12.2], "RPBE": [-1.27, 0.06, 11.9, 12.0, 12.0], "bonds_at_the_saddle": "Si–Cl 2.59 Å", "log10_prefactor": 12.5}, {"step": "SiH2Cl* + Cl* → SiH2Cl2*, with no saddle by assumption", "times": "3", "note": "Many starts of SiH2Cl2* fell apart as they relaxed on the learned potential PET-MAD, so the simulation lets it split and rejoin with no saddle, beside any path that has one. DFT didn't test that.", "reaction_energy_eV": {"rev-vdW-DF2": 1.69, "r²SCAN+rVV10": 1.73, "optB88-vdW": 1.67, "RPBE": 1.35}}, {"step": "SiH2Cl2* → SiH2Cl2(g)", "times": "3", "rev-vdW-DF2": [2.7, 2.7, -10.9, -6.0, -2.6], "r²SCAN+rVV10": [2.83, 2.83, -12.4, -7.3, -3.7], "optB88-vdW": [2.6, 2.6, -9.9, -5.2, -1.9], "RPBE": [1.68, 1.68, -0.1, 2.9, 5.0], "log10_prefactor": 17.7}, {"step": "2 H* → H2*", "times": "16", "rev-vdW-DF2": [2.3, 2.41, -12.1, -7.6, -4.4], "r²SCAN+rVV10": [2.49, 2.59, -14.1, -9.2, -5.8], "optB88-vdW": [2.28, 2.4, -12.1, -7.5, -4.4], "RPBE": [2.16, 2.29, -10.9, -6.5, -3.5], "bonds_at_the_saddle": "H–H 0.84 Å", "log10_prefactor": 13.6}, {"step": "H2* → H2(g)", "times": "16", "rev-vdW-DF2": [0.38, 0.38, 10.9, 11.4, 11.8], "r²SCAN+rVV10": [0.42, 0.42, 10.5, 11.1, 11.5], "optB88-vdW": [0.36, 0.36, 11.2, 11.7, 12.0], "RPBE": [0.17, 0.17, 13.0, 13.1, 13.1], "log10_prefactor": 14.8}]}]}, "competing_reactions": {"fastest_steps_of_each_reactant_and_ligand": {"Ti(CH3CH(CH3)O)4*": [{"step": "Ti(CH3CH(CH3)O)4* → Ti(CH3CH(CH3)O)3* + CH3CH(CH3)O*", "rev-vdW-DF2": [-1.67, 0.38, 9.2, 9.9, 10.3], "r²SCAN+rVV10": [-1.68, 0.45, 8.5, 9.3, 9.8], "optB88-vdW": [-1.54, 0.37, 9.3, 9.9, 10.4], "RPBE": [-1.23, 0.66, 6.2, 7.4, 8.2], "bonds_at_the_saddle": "Ti–O 2.50 Å", "log10_prefactor": 13.2}, {"step": "Ti(CH3CH(CH3)O)4* → Ti(CH3CH(CH3)O)3(CH3C(CH3)O)* + H*", "values": "as above"}, {"step": "Ti(CH3CH(CH3)O)4* → Ti(CH3CH(CH2)O)(CH3CH(CH3)O)3* + H*", "rev-vdW-DF2": [-1.28, 0.82, 5.7, 6.9, 7.7], "r²SCAN+rVV10": [-1.31, 0.89, 4.8, 6.2, 7.1], "optB88-vdW": [-1.2, 0.88, 4.9, 6.2, 7.2], "RPBE": [-0.53, 1.31, 0.4, 2.5, 4.0], "bonds_at_the_saddle": "C–H 1.41 Å", "log10_prefactor": 14.0}, {"step": "Ti(CH3CH(CH3)O)4* → Ti(CH3CH(CH3)O)4(g)", "rev-vdW-DF2": [3.74, 3.74, -16.3, -9.5, -4.8], "r²SCAN+rVV10": [4.08, 4.08, -20.0, -12.6, -7.4], "optB88-vdW": [3.95, 3.95, -18.6, -11.4, -6.4], "RPBE": [0.95, 0.95, 13.0, 13.1, 13.1], "log10_prefactor": 23.3}], "SiH3Cl*": [{"step": "SiH3Cl* → SiH2Cl* + H*, with no saddle by assumption", "values": "as above"}, {"step": "SiH3Cl* → SiH3* + Cl*", "note": "Its lowest proposed path only rose, with no saddle, so the barrier is a lower bound for that path.", "rev-vdW-DF2": [-1.53, 0.03, 12.6, 12.6, 12.7], "r²SCAN+rVV10": [-1.57, 0.06, 12.2, 12.3, 12.4], "optB88-vdW": [-1.52, 0.02, 12.7, 12.8, 12.8], "RPBE": [-1.34, 0.03, 12.6, 12.7, 12.7], "log10_prefactor": 12.9}, {"step": "SiH3Cl* → SiH2Cl* + H*", "rev-vdW-DF2": [-1.08, 0.33, 9.7, 10.3, 10.6], "r²SCAN+rVV10": [-1.15, 0.37, 9.3, 10.0, 10.4], "optB88-vdW": [-1.05, 0.35, 9.5, 10.1, 10.5], "RPBE": [-0.99, 0.37, 9.3, 10.0, 10.4], "bonds_at_the_saddle": "Si–H 2.16 Å", "log10_prefactor": 13.2}, {"step": "SiH3Cl* → SiH3Cl(g)", "rev-vdW-DF2": [2.65, 2.65, -10.9, -6.1, -2.8], "r²SCAN+rVV10": [2.79, 2.79, -12.5, -7.4, -3.8], "optB88-vdW": [2.54, 2.54, -9.8, -5.2, -2.0], "RPBE": [1.71, 1.71, -0.9, 2.2, 4.3], "log10_prefactor": 17.2}], "CH3CH(CH3)O*": [{"step": "CH3CH(CH3)O* → CH3CHCH3* + O*", "rev-vdW-DF2": [-2.36, 0.7, 7.4, 8.6, 9.4], "r²SCAN+rVV10": [-2.42, 0.84, 6.0, 7.4, 8.4], "optB88-vdW": [-2.32, 0.67, 7.8, 8.9, 9.7], "RPBE": [-1.71, 0.61, 8.3, 9.4, 10.1], "bonds_at_the_saddle": "C–O 2.06 Å", "log10_prefactor": 14.7}, {"step": "CH3CH(CH3)O* → CH3CH(CH2)O* + H*", "note": "In DFT further bonds parted beyond its top.", "rev-vdW-DF2": [-0.63, 1.0, 3.1, 4.7, 5.8], "r²SCAN+rVV10": [-0.67, 1.06, 2.5, 4.2, 5.4], "optB88-vdW": [-0.56, 1.05, 2.6, 4.3, 5.5], "RPBE": [-0.36, 1.14, 1.7, 3.5, 4.8], "bonds_at_the_saddle": "C–H 1.68 Å", "log10_prefactor": 13.5}, {"step": "CH3CH(CH3)O* → CH3C(CH3)O* + H*", "rev-vdW-DF2": [-0.48, 1.05, 2.9, 4.5, 5.7], "r²SCAN+rVV10": [-0.49, 1.13, 1.9, 3.8, 5.1], "optB88-vdW": [-0.45, 1.12, 2.1, 3.9, 5.2], "RPBE": [-0.42, 1.12, 2.1, 3.9, 5.2], "bonds_at_the_saddle": "C–H 1.74 Å", "log10_prefactor": 13.7}]}, "the_precursor_alone": {"about": "One dose and purge of the precursor on the clean face at 400 °C, in rev-vdW-DF2's simulation.", "gases_given_off_less_taken_up_per_nm2": {"CH3CHCH2(g)": 4.2, "H2(g)": 4.0, "CH3C(CH3)O(g)": 3.3, "Ti(CH3CH(CH3)O)4(g)": -2.0, "CH3CH2CH3(g)": 0.059}, "left_on_each_nm2": {"O*": 4.7, "H*": 2.1, "Ti*": 1.9, "CHCC*": 0.47}, "one_of_its_routes": "Ti(CH3CH(CH3)O)4(g) → Ti* + 2 CH3C(CH3)O(g) + 2 CH3CHCH2(g) + 2 H2(g) + 2 O*", "steps": [{"step": "Ti(CH3CH(CH3)O)4(g) → Ti(CH3CH(CH3)O)4*", "values": "as above"}, {"step": "Ti(CH3CH(CH3)O)4* → Ti(CH3CH(CH3)O)3* + CH3CH(CH3)O*", "values": "as above"}, {"step": "Ti(CH3CH(CH3)O)3* → Ti(CH3CH(CH3)O)2* + CH3CH(CH3)O*", "values": "as above"}, {"step": "Ti(CH3CH(CH3)O)2* → Ti(CH3CH(CH3)O)(CH3C(CH3)O)* + H*", "values": "as above"}, {"step": "Ti(CH3CH(CH3)O)(CH3C(CH3)O)* → Ti(CH3CH(CH3)O)* + CH3C(CH3)O*", "values": "as above"}, {"step": "Ti(CH3CH(CH3)O)* → Ti(CH3C(CH3)O)* + H*", "values": "as above"}, {"step": "Ti(CH3C(CH3)O)* → Ti* + CH3C(CH3)O*", "values": "as above"}, {"step": "CH3CH(CH3)O* → CH3CHCH3* + O*", "times": "2", "values": "as above"}, {"step": "CH3C(CH3)O* → CH3C(CH3)O(g)", "times": "2", "values": "as above"}, {"step": "CH3CHCH3* → CH3CHCH2* + H*", "times": "2", "rev-vdW-DF2": [-0.8, 0.82, 5.5, 6.8, 7.7], "r²SCAN+rVV10": [-0.83, 0.87, 5.0, 6.4, 7.3], "optB88-vdW": [-0.83, 0.86, 5.1, 6.4, 7.4], "RPBE": [-0.82, 0.89, 4.7, 6.1, 7.1], "bonds_at_the_saddle": "C–H 1.73 Å", "log10_prefactor": 14.0}, {"step": "CH3CHCH2* → CH3CHCH2(g)", "times": "2", "rev-vdW-DF2": [1.87, 1.87, -2.1, 1.3, 3.7], "r²SCAN+rVV10": [2.01, 2.01, -3.6, 0.1, 2.6], "optB88-vdW": [1.81, 1.81, -1.5, 1.8, 4.1], "RPBE": [0.86, 0.86, 8.6, 10.1, 11.2], "log10_prefactor": 17.7}, {"step": "2 H* → H2*", "times": "2", "values": "as above"}, {"step": "H2* → H2(g)", "times": "2", "values": "as above"}]}, "by_thermodynamics": {"about": "Each reactant's most favourable overall reaction by itself or with the film, whatever its rate, among the calculated solids and this network's gases, by rev-vdW-DF2's free energy at 300 °C.", "Ti(CH3CH(CH3)O)4": {"reaction": "116/5 Ti5Si3(s) + Ti(CH3CH(CH3)O)4(g) → 87/5 Ti5Si4(s) + 14 TiH2(s) + 12 TiC(s) + 4 TiO(s)", "electronic energy, and free energy at 200, 300 and 400 °C with each gas at 1 bar, in eV": {"rev-vdW-DF2": [-30.49, -29.0, -28.2, -27.38], "r²SCAN+rVV10": [-31.52, -30.03, -29.23, -28.42], "optB88-vdW": [-32.21, -30.71, -29.92, -29.1], "RPBE": [-17.06, -15.57, -14.77, -13.95]}, "agreement": "The functionals agree on the sign at 300 °C, where they differ by up to 15.15 eV, or 59% of its mean size."}, "SiH3Cl": {"reaction": "13/5 Ti5Si3(s) + SiH3Cl(g) → 11/5 Ti5Si4(s) + 1/2 TiCl2(s) + 3/2 TiH2(s)", "electronic energy, and free energy at 200, 300 and 400 °C with each gas at 1 bar, in eV": {"rev-vdW-DF2": [-3.24, -2.09, -1.87, -1.64], "r²SCAN+rVV10": [-3.33, -2.18, -1.96, -1.73], "optB88-vdW": [-3.29, -2.14, -1.91, -1.69], "RPBE": [-1.82, -0.67, -0.45, -0.22]}, "agreement": "The functionals agree on the sign at 300 °C, where they differ by up to 1.51 eV, or 98% of its mean size."}}, "decomposition_in_the_gas": {"method": "Single points in Gaussian bases in our DFT code, on PBE0-D3(BJ) structures, for the single steps that a search with the learned potential OrbMol-v2 found likeliest. Saddles have transition-state theory's rates, and bonds that break without one a ceiling, from rejoining at every collision. The rates are for 10 Pa of the vapour in 100 Pa of N2, and are forward ones alone, so less is lost where the products rejoin. Surfaces, chains and routes of several steps aren't counted, and can be far faster. Against 5 measured rates of silanes' and aluminium alkyls' eliminations at high pressure, the rates were off by a mean factor of 18.1 in ωB97M-V, 19.8 in PBE0-D3(BJ) and 86.0 in r²SCAN-D4. As free-energy barriers, in ωB97M-V, 8 differences between them of over 0.2 eV (0.68 on average) were 29% off, and 100% had the right sign. So ωB97M-V missed our pass mark (tenfold, with differences under 50% off and 85% right in sign). No transition metal's rate was checked, nor the slowing at low pressure. These rates aren't in the simulation.", "Ti(CH3CH(CH3)O)4": {"fastest_at_400_°C": "Ti(CH3CH(CH3)O)4 → TiH(CH3CH(CH3)O)3 + CH3C(CH3)O", "log10 of the calculated channels' forward rate per second at 200, 300 and 400 °C": {"ωB97M-V": [-7.2, -3.5, -0.9], "PBE0-D3(BJ)": [-8.4, -4.5, -1.8], "r²SCAN-D4": [-7.6, -3.8, -1.2], "ωB97M(2)": [-7.8, -4.0, -1.3]}}, "SiH3Cl": {"fastest_at_400_°C": "SiH3Cl → SiHCl + H2", "log10 of the calculated channels' forward rate per second at 200, 300 and 400 °C": {"ωB97M-V": [-16.1, -11.2, -7.7], "PBE0-D3(BJ)": [-14.9, -10.2, -6.9], "r²SCAN-D4": [-14.4, -9.8, -6.6], "ωB97M(2)": [-17.2, -12.1, -8.5], "CCSD(T)": [-16.5, -11.5, -8.0]}}}}, "simulated_growth": {"about": "Simulated every 25 °C. Growth is the metal's atoms a nm² in the last cycle, and counts from 0.15. It's unlimited, as in chemical vapour deposition, if it's over 30 or if a dose of the precursor by itself still deposits over a quarter as much after 200 to 1,900 s of it, on the shared steps, which lack any traps or routes that this cycle's add. That deposit may then still be changing, by tenfold or more. What one reactant deposits otherwise is named at about that share, and etching is a net loss of the metal. Such rates assume an endless supply of gas. Self-limited growth needn't be saturated, since the cycle may clear the residues that stop a reactant by itself. A window is where growth is self-limited, the metal's share of the deposit is within 9 at.% of the film's, the precursor doesn't go on depositing with its residues, and no foreign solid is named. One is named only if it's favoured at the end of every dose (in unlimited growth, of the precursor's), among the elements and the incomplete set of compounds, nearly all binary, that were calculated. The face also has to hold over one atom a nm² of each of its foreign elements, even if only in whole ligands, so a solid may be favoured within a window too. Of several, the one that gains most for each of its atoms is named, though another may be more stable. All four functionals put every checked deposition from a halide, a carbonyl or RuO4 too far uphill, by about half of its enthalpy's mean size, so a lack of growth, or etching, may be false even where they agree.", "doubt": "The precursor's carbon has no sink in the model's main runs, so any that stays shuts the face, and limits the growth by assumption. A lack of deposition by the precursor alone, or a window's upper end, is therefore no sign that it's stable. In the other limit, if its carbon can also become graphite with no barrier, which may be too easy, the precursor alone still stops up to 650 °C in rev-vdW-DF2. Other residues, or fragments that don't reach bare C, can still shut the face, so that is no sign of stability either.", "rev-vdW-DF2": {"outcomes": {"50 to 125 °C": "no growth of Ti5Si3, with solid TiO favoured", "150 to 175 °C": "no growth of Ti5Si3", "200 to 350 °C": "no growth of Ti5Si3, with solid SiO2 favoured", "375 to 650 °C": "no growth of Ti5Si3, with solid SiC favoured"}, "°C": [100, 150, 200, 250, 300, 350, 400], "Ti in a cycle": [0, 0, 0, 0, 0, 0, 0], "Si in a cycle": [0, 0.0067, 0, 0, 0, 0, 0], "Ti from the precursor alone, with no sink for its carbon": [0, 0, 0, 0, 0, 0, 0], "Ti from the precursor alone, if its residues can form solids, and its carbon graphite, with no barrier": [0, 0, 0.013, 0, 0.016, 0.025, 0.014], "still_changing_in_the_last_cycle": "150 °C", "C left in broken ligands by its first dose": [6.3, 4.7, 4.3, 1.5, 1.4, 1.4, 1.4], "at_400_°C_where_the_cycles_give_no_growth": {"left_on_each_nm2": {"Si*": 20, "O*": 5.4, "H*": 2.1, "CHCC*": 0.47}, "most_limiting_step": "The face is still slowly filling with O, of which the doses remove less than they bring."}}, "r²SCAN+rVV10": {"outcomes": {"50 to 75 °C": "no growth of Ti5Si3, with solid Ti2O3 favoured", "100 to 150 °C": "no growth of Ti5Si3, with solid TiO favoured", "175 °C": "no growth of Ti5Si3, with solid Ti2O3 favoured", "200 to 400 °C": "no growth of Ti5Si3, with solid SiO2 favoured", "425 to 650 °C": "no growth of Ti5Si3, with solid SiC favoured"}, "°C": [100, 150, 200, 250, 300, 350, 400], "Ti in a cycle": [0, 0, 0, 0, 0, 0, 0], "Si in a cycle": [0, 0, 0.011, 0, 0, 0, 0], "Ti from the precursor alone, with no sink for its carbon": [0, 0, 0, 0, 0, 0, 0], "Ti from the precursor alone, if its residues can form solids, and its carbon graphite, with no barrier": [0, 0, 0, 0.027, 0.0097, 0.022, 0.029], "C left in broken ligands by its first dose": [5.6, 4.7, 4.7, 1.5, 1.4, 1.4], "at_400_°C_where_the_cycles_give_no_growth": {"left_on_each_nm2": {"Si*": 17, "O*": 5.8, "H*": 2.1, "CHCC*": 0.46}, "most_limiting_step": "The face is still slowly filling with O, of which the doses remove less than they bring."}}, "optB88-vdW": {"outcomes": {"50 to 100 °C": "no growth of Ti5Si3, with solid TiO favoured", "125 °C": "no growth of Ti5Si3, with solid Ti2O3 favoured", "150 to 200 °C": "no growth of Ti5Si3", "225 to 275 °C": "no growth of Ti5Si3, with solid SiO2 favoured", "300 to 650 °C": "no growth of Ti5Si3, with solid SiC favoured"}, "°C": [100, 150, 200, 250, 300, 350, 400], "Ti in a cycle": [0, 0, -0.018, 0, 0, 0, 0], "Si in a cycle": [0, 0, -0.011, 0, 0, 0, 0], "Ti from the precursor alone, with no sink for its carbon": [0, 0, 0, 0, 0, 0, 0], "Ti from the precursor alone, if its residues can form solids, and its carbon graphite, with no barrier": [0, 0, 0.025, 0, 0.023, 0.015, 0.023], "C left in broken ligands by its first dose": [5.5, 4.5, 3.8, 1.3, 1.4, 1.4, 1.3], "at_400_°C_where_the_cycles_give_no_growth": {"left_on_each_nm2": {"Si*": 18, "O*": 5.8, "H*": 2.1, "CHCC*": 0.44}, "most_limiting_step": "The face is still slowly filling with O, of which the doses remove less than they bring."}}, "RPBE": {"outcomes": {"50 to 650 °C": "no growth of Ti5Si3"}, "°C": [100, 150, 200, 250, 300, 350, 400], "Ti in a cycle": [0, 0, 0, 0, 0, 0, 0], "Si in a cycle": [0, 0.0075, 0, 0, 0, 0, 0], "Ti from the precursor alone, with no sink for its carbon": [0, 0, 0, 0, 0, 0, 0], "Ti from the precursor alone, if its residues can form solids, and its carbon graphite, with no barrier": [0, 0, 0, 0, 0, 0, 0], "still_changing_in_the_last_cycle": "150 and 250 °C", "C left in broken ligands by its first dose": [0.27, 0, 0, 0, 0, 0, 0], "at_400_°C_where_the_cycles_give_no_growth": {"left_on_each_nm2": {"Si*": 17, "H*": 2.1, "O*": 0.31}}}, "rev-vdW-DF2, if every adsorbate crowds every other": {"50 °C": "no growth of Ti5Si3, with solid TiH2 favoured", "75 to 150 °C": "no growth of Ti5Si3, with solid TiO favoured", "175 °C": "no growth of Ti5Si3, with solid Ti2O3 favoured", "200 to 275 °C": "no growth of Ti5Si3", "300 to 650 °C": "no growth of Ti5Si3, with solid SiO2 favoured"}, "rev-vdW-DF2, if a metal atom can join or leave the film with one halogen, as at a kink": {"50 to 125 °C": "no growth of Ti5Si3, with solid TiO favoured", "150 to 175 °C": "no growth of Ti5Si3", "200 to 350 °C": "no growth of Ti5Si3, with solid SiO2 favoured", "375 to 650 °C": "no growth of Ti5Si3, with solid SiC favoured"}}, "one_simulated_cycle": {"about": "Cycle 100 of rev-vdW-DF2's simulation at 400 °C, on each nm². Only the largest amounts are given.", "doses": [{"dose": "Ti(CH3CH(CH3)O)4", "gases_given_off_less_taken_up": {}, "left_after_its_purge": {"Si*": 20, "O*": 5.4, "H*": 2.1, "CHCC*": 0.47}, "change_in_solids": {}}, {"dose": "SiH3Cl", "gases_given_off_less_taken_up": {}, "left_after_its_purge": {"Si*": 20, "O*": 5.4, "H*": 2.1, "CHCC*": 0.47}, "change_in_solids": {}}]}, "simulated_window_up_to_400_°C": {"rev-vdW-DF2": "none", "r²SCAN+rVV10": "none", "optB88-vdW": "none", "RPBE": "none", "agreement": "No functional has one.", "rev-vdW-DF2, if every adsorbate crowds every other": "none", "rev-vdW-DF2, if a metal atom can join or leave the film with one halogen, as at a kink": "none"}}